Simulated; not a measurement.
{"formula": "Cr(NH3)3Br3", "space_group": "P-1", "property": "effective masses", "method": {"name": "r²SCAN+U+rVV10 without spin–orbit coupling or phonons, as the bare bands' conductivity masses, averaged over each edge's carriers at 300 K", "program": "The DFT code and BoltzTraP2 26.3.1"}, "notes": ["A carrier's mass is the harmonic mean over directions.", "The distance to the next band is the least at one k-point, among the states within 0.1 eV of the edge.", "A density-of-states mass is that of one band with both spins which would hold as many carriers.", "The moments are held in their order, which a real crystal may have lost at 300 K. Another order, even of nearly the same energy, can halve or double a heavy mass.", "Values are capped at 50 mₑ. A heavier mass is only rough, and the interpolation's noise can make it far too light.", "These masses can depend strongly on the U, and with the same U two codes differed by a quarter in one of our tests. Real carriers in such a crystal may hop as small polarons, which are left out.", "Coordinates of k are in the reciprocal axes of the conventional cell.", "The remaining notes are on the crystal's structure and ground state.", "In our tests on oxides, the gap in r²SCAN with a U missed measured ones by 0.5 eV on average, and was about as often too wide as too narrow.", "r²SCAN+U+rVV10 can choose the wrong magnetic order, or give one to a crystal that really has none."], "caution": "Some of these results are doubtful; see the notes after them.", "values": {"electron_mass_mₑ": 6.5, "electron_masses_by_direction_mₑ": {"at 14° from [1−10]": 3.0, "at 6° from [10−1]": 8.9, "at 24° from [111]": "over 50"}, "electron_density_of_states_mass_mₑ": 5.1, "effective_density_of_conduction_states_at_300_K_per_cm3": 2.9e+20, "conduction_bottom_at": "zone-boundary point k = (0.5, 0.5, 0)", "distance_to_the_next_conduction_band_of_its_spin_eV": 0.22, "distance_to_the_conduction_bottom_of_the_other_spin_eV": 1.38, "hole_mass_mₑ": 4.2, "hole_masses_by_direction_mₑ": {"at 4° from [01−1]": 2.2, "at 20° from [1−1−1]": 4.6, "at 27° from [110]": 27}, "hole_density_of_states_mass_mₑ": 4.9, "effective_density_of_valence_states_at_300_K_per_cm3": 2.7e+20, "valence_top_at": "near k = (0.3, 0.03, 0.09)", "distance_to_the_next_valence_band_of_its_spin_eV": 0.11, "distance_to_the_valence_top_of_the_other_spin_eV": 0.03}, "structure": {"cell": {"a": 5.852, "b": 6.802, "c": 9.905, "alpha": 85.6, "beta": 86.72, "gamma": 84.47}, "sites": [["Cr", "1a", 0, 0, 0], ["Cr", "1h", 0.5, 0.5, 0.5], ["N", "2i", 0.1979, 1.0068, 0.8172], ["N", "2i", 0.2042, 0.755, 0.079], ["N", "2i", 0.2593, 0.3327, 0.4296], ["H", "2i", 0.1311, 0.9342, 0.7446], ["H", "2i", 0.1361, 0.6242, 0.0709], ["H", "2i", 0.1246, 0.3103, 0.4976], ["H", "2i", 0.2285, 0.765, 0.1798], ["H", "2i", 0.2156, 0.1492, 0.7793], ["H", "2i", 0.1884, 0.3934, 0.3427], ["H", "2i", 0.3611, 0.9419, 0.8293], ["H", "2i", 0.3656, 0.7407, 0.0333], ["H", "2i", 0.3312, 0.1949, 0.409], ["Br", "2i", 0.2652, 0.8156, 0.4221], ["Br", "2i", 0.2585, 0.2227, 0.0915], ["Br", "2i", 0.2868, 0.5053, 0.7285]], "relaxed_in": "r²SCAN+U+rVV10 (U = 1 eV on Cr)", "starting_structure": "a measured one from the Crystallography Open Database"}, "ground_state": {"method": "r²SCAN+U+rVV10", "program": "dft", "energy_above_hull_meV_per_atom": 0, "magnetic_order": "ferromagnetic", "kind_of_order_is_decided_in_this_method": false}, "notes_on_the_results": {"notes": ["Electrons, whose edge lies at the zone-boundary point k = (0.5, 0.5, 0): 2.96 mₑ at 14° from [1−10], 8.88 at 6° from [10−1] and 92 at 24° from [111], with a harmonic mean of 6.50. Their density-of-states mass, that of one band with both spins which would hold as many carriers as all their valleys do, is 5.10 mₑ. At the edge's own wavevector, the next band of its spin lies 0.27 eV higher. Among the states within 0.1 eV of the edge, that vertical distance falls to about 0.22 eV. The other spin's edge lies about 1.38 eV higher.", "HSE06 puts the valence top at zone-boundary point k = (0.5, 0, 0), so the holes' masses may differ from these.", "The remaining notes are on the crystal's structure and ground state.", "The magnetic order is undecided, since the lowest states are too close to rank with confidence.", "The gap depends on the order: in r²SCAN+U+rVV10 and on the same k-points, another state, with opposed spins and no net moment, has a gap that is 0.05 eV wider."], "on_the_method": {"known_error": "We have no test on magnets or on crystals of molecules or on bands as narrow as its electrons' and holes', whose masses depend strongly on the functional and the U, and whose real carriers often hop as small polarons."}}, "run_times": {"this_property": ["r²SCAN+U+rVV10 single point with band energies, 6 runs (32 atoms, 120 k-points, spin-polarised): from 25 s (bands at 1 k-point) to 68 s (bands at 320 k-points) on 16 vCPUs (AMD EPYC), summing to 4.5 min.", "BoltzTraP2, band interpolation and Boltzmann transport (32 atoms, 11 bands, 581 irreducible k-points): 8 s on 4 vCPUs (AMD EPYC).", "Together these used 73 vCPU-minutes."]}}